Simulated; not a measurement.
{"series": "Hyperfine couplings: oxygen vacancies in amorphous In–Ga–Zn oxides in which Zn is 2/3 of the cations", "what_changes": "how much of the rest is Ga, in place of In, and the rate of cooling where the members' names differ in it", "about": "These values are gathered from the members' own records, and the series may have further members that aren't given here. A pair of members is compared in the methods that have both. The methods disagree on it if two put it in opposite orders, each by more than any stated margin, and it's otherwise too close to tell if one is within that margin. Signs are counted likewise. A percentage is null where the mean size is within the margin. Agreement between methods doesn't show that they're right.", "quantities": [{"quantity": "the mean over a film of the standard deviation of the whole ESR pattern at charge +1, in mT", "methods_and_checks": ["Plane-wave PAW DFT in VASP 6.6.1, with the potentials In_d, Ga_d_GW, Zn, O and H, at 450 eV, in a periodic amorphous cell of about 72 metal atoms, made self-consistent at the one k-point (¼, ¼, ¼). Each run begins with a rough one in PBEsol, which in a charged cell gives a BRMIX warning, as it starts from neutral atoms. Every run is a single point at a structure that r²SCAN relaxed in our DFT code, in a cell that a learned potential had quenched. A defect's structure is a minimum from a search about one site. It needn't be the lowest there, nor its charge the stable one. The cell has one defect for about 100 O, and a uniform background cancels any charge. Its O are matched to the perfect film's by the least movement, which also names any vacant site, and a distance from the defect is from the nearest of that site and its H. r²SCAN and LAK are meta-GGAs, and HSE06 is a screened hybrid. A hyperfine coupling, as ESR or ENDOR sees it, is between the cell's one unpaired electron and a nucleus, with the atoms at rest, scalar relativity and no spin–orbit coupling. It has an isotropic (Fermi contact) part and a dipolar one, and its principal values include both. The core's polarisation is included for O, and left out for the metals. The nuclear g-factors are 5.586 for ¹H, −0.758 for ¹⁷O, 1.231 for ¹¹⁵In, 1.344 for ⁶⁹Ga and 0.350 for ⁶⁷Zn, from PySCF's table. An atom's spin is that within its own sphere, so the atoms' spins add up to less than one, and H's small sphere holds only about 37% of a neutral H atom's. The spread is the share of the atoms over which the spin lies, by the participation ratio of their spins' sizes. The pattern's standard deviation is that in field of all the ESR lines together, resolved splittings included, from the couplings of all the cell's In, Ga and H, taken as those isotopes, over all directions, at a g of 2 and in a much greater field. It isn't one line's width, and where one nucleus gives most of it, ESR may see separate lines. In, Ga and Zn count as bonded to O within 2.65, 2.35 and 2.5 Å, and to H within 2.45, 2.2 and 2.25, and H to O within 1.3. Such a form is almost never the stable one, and many sites have none. Of about 2,100, 99% lay over the mean of the two neighbouring charges in HSE06, and a neutral H atom by 1.7 to 3.2 eV. In eight small radicals in r²SCAN, each element's largest principal values were on average within 3% of those of PySCF with all electrons. In another, whose spin lies in a p orbital of O, r²SCAN's isotropic part there was 50% too large, and HSE06's 4%. At a Zn with spin in its d shell, the core's term that is left out can exceed the isotropic coupling. In six defects' cells in r²SCAN, four k-points moved the largest isotropic coupling by at most 3%, though in three the gap closed, so a larger cell, which wasn't tried, might not hold the electron so. LAK's and HSE06's values are at r²SCAN's structure, and would differ at their own. No second code has repeated a film. Against the largest principal values at ten nuclei, of interstitial Zn in ZnSe, H in CaF₂, muonium in MgO and the radicals ZnH, GaO and InO, HSE06's median miss was 5%, with eight within 30%, which passes our bars of 15% and three quarters. r²SCAN's was 5%, and LAK's 6%. But the only Ga and In among them, in GaO and InO, were 46 and 68% too small in HSE06, 30 and 44% in r²SCAN, and 10 and 12% in LAK. We found no measured coupling of a vacancy, or in a film. Sites with no such form, which can be most of them, give no value. Two sites that lead to one form count once, and a quantity is over those that have it in all its methods. The methods share their atoms, so they can agree on a difference that is only the sample's scatter."], "members": [{"member": "In:Ga:Zn = 1:0:2, cooled at 10 K/ps", "note": "Over 17 values, with a standard error of about 25.2. In 12, the form is shallow in r²SCAN, and may ionise in a larger cell. In 3, the form lies over another that a wider search found at its site. In 1, the form relaxes to another structure in HSE06.", "r²SCAN": 180.8, "LAK": 182.1, "HSE06": 201.6}, {"member": "In:Ga:Zn = 1:1:4, cooled at 10 K/ps", "note": "Over 22 values, with a standard error of about 20.6. In 10, the form is shallow in r²SCAN, and may ionise in a larger cell. In 3, the form lies over another that a wider search found at its site.", "r²SCAN": 71.5, "LAK": 71.1, "HSE06": 76.5}, {"member": "In:Ga:Zn = 0:1:2, cooled at 30 K/ps", "note": "Over 29 values, with a standard error of about 6.9. In 5, the form is shallow in r²SCAN, and may ionise in a larger cell. In 3, the form lies over another that a wider search found at its site. In 1, the form relaxes to another structure in HSE06.", "r²SCAN": 51.4, "LAK": 53.2, "HSE06": 53.6}], "agreement": {"margin": 35.6, "all methods": {"on_each_member's_sign": {"agree": 3, "disagree": 0}, "on_each_pair's_order": {"agree": 2, "disagree": 0, "too_close_to_tell": 1}}, "LAK against r²SCAN": {"on_each_member's_sign": {"agree": 3, "disagree": 0}, "on_each_pair's_order": {"agree": 2, "disagree": 0, "too_close_to_tell": 1}, "mean_difference": 0.9, "mean_absolute_difference_as_percent_of_the_mean_size": 1.2, "mean_absolute_difference_in_changes_between_members_as_percent_of_their_mean_size": 1.7}, "HSE06 against r²SCAN": {"on_each_member's_sign": {"agree": 3, "disagree": 0}, "on_each_pair's_order": {"agree": 2, "disagree": 0, "too_close_to_tell": 1}, "mean_difference": 9.33, "mean_absolute_difference_as_percent_of_the_mean_size": 9.2, "mean_absolute_difference_in_changes_between_members_as_percent_of_their_mean_size": 14.4}}}, {"quantity": "the mean over a film of ⁶⁷Zn's isotropic coupling at the metal with the most spin at charge +1, in MHz", "methods_and_checks": ["Plane-wave PAW DFT in VASP 6.6.1, with the potentials In_d, Ga_d_GW, Zn, O and H, at 450 eV, in a periodic amorphous cell of about 72 metal atoms, made self-consistent at the one k-point (¼, ¼, ¼). Each run begins with a rough one in PBEsol, which in a charged cell gives a BRMIX warning, as it starts from neutral atoms. Every run is a single point at a structure that r²SCAN relaxed in our DFT code, in a cell that a learned potential had quenched. A defect's structure is a minimum from a search about one site. It needn't be the lowest there, nor its charge the stable one. The cell has one defect for about 100 O, and a uniform background cancels any charge. Its O are matched to the perfect film's by the least movement, which also names any vacant site, and a distance from the defect is from the nearest of that site and its H. r²SCAN and LAK are meta-GGAs, and HSE06 is a screened hybrid. A hyperfine coupling, as ESR or ENDOR sees it, is between the cell's one unpaired electron and a nucleus, with the atoms at rest, scalar relativity and no spin–orbit coupling. It has an isotropic (Fermi contact) part and a dipolar one, and its principal values include both. The core's polarisation is included for O, and left out for the metals. The nuclear g-factors are 5.586 for ¹H, −0.758 for ¹⁷O, 1.231 for ¹¹⁵In, 1.344 for ⁶⁹Ga and 0.350 for ⁶⁷Zn, from PySCF's table. An atom's spin is that within its own sphere, so the atoms' spins add up to less than one, and H's small sphere holds only about 37% of a neutral H atom's. The spread is the share of the atoms over which the spin lies, by the participation ratio of their spins' sizes. The pattern's standard deviation is that in field of all the ESR lines together, resolved splittings included, from the couplings of all the cell's In, Ga and H, taken as those isotopes, over all directions, at a g of 2 and in a much greater field. It isn't one line's width, and where one nucleus gives most of it, ESR may see separate lines. In, Ga and Zn count as bonded to O within 2.65, 2.35 and 2.5 Å, and to H within 2.45, 2.2 and 2.25, and H to O within 1.3. Such a form is almost never the stable one, and many sites have none. Of about 2,100, 99% lay over the mean of the two neighbouring charges in HSE06, and a neutral H atom by 1.7 to 3.2 eV. In eight small radicals in r²SCAN, each element's largest principal values were on average within 3% of those of PySCF with all electrons. In another, whose spin lies in a p orbital of O, r²SCAN's isotropic part there was 50% too large, and HSE06's 4%. At a Zn with spin in its d shell, the core's term that is left out can exceed the isotropic coupling. In six defects' cells in r²SCAN, four k-points moved the largest isotropic coupling by at most 3%, though in three the gap closed, so a larger cell, which wasn't tried, might not hold the electron so. LAK's and HSE06's values are at r²SCAN's structure, and would differ at their own. No second code has repeated a film. Against the largest principal values at ten nuclei, of interstitial Zn in ZnSe, H in CaF₂, muonium in MgO and the radicals ZnH, GaO and InO, HSE06's median miss was 5%, with eight within 30%, which passes our bars of 15% and three quarters. r²SCAN's was 5%, and LAK's 6%. But the only Ga and In among them, in GaO and InO, were 46 and 68% too small in HSE06, 30 and 44% in r²SCAN, and 10 and 12% in LAK. We found no measured coupling of a vacancy, or in a film. Sites with no such form, which can be most of them, give no value. Two sites that lead to one form count once, and a quantity is over those that have it in all its methods. The methods share their atoms, so they can agree on a difference that is only the sample's scatter."], "members": [{"member": "In:Ga:Zn = 1:0:2, cooled at 10 K/ps", "note": "Over 5 values, with a standard error of about 35. In 3, the form is shallow in r²SCAN, and may ionise in a larger cell. In 1, the form lies over another that a wider search found at its site.", "r²SCAN": 173.0, "LAK": 174.0, "HSE06": 184.0}, {"member": "In:Ga:Zn = 1:1:4, cooled at 10 K/ps", "note": "Over 10 values, with a standard error of about 22. In 2, the form lies over another that a wider search found at its site. In 6, the form is shallow in r²SCAN, and may ionise in a larger cell.", "r²SCAN": 288.0, "LAK": 294.0, "HSE06": 302.0}, {"member": "In:Ga:Zn = 0:1:2, cooled at 30 K/ps", "note": "Over 8 values, with a standard error of about 40. In 1, the form relaxes to another structure in HSE06. In 1, the form lies over another that a wider search found at its site. In 1, the form is shallow in r²SCAN, and may ionise in a larger cell.", "r²SCAN": 298.0, "LAK": 298.0, "HSE06": 311.0}], "agreement": {"margin": 56.0, "all methods": {"on_each_member's_sign": {"agree": 3, "disagree": 0}, "on_each_pair's_order": {"agree": 2, "disagree": 0, "too_close_to_tell": 1}}, "LAK against r²SCAN": {"on_each_member's_sign": {"agree": 3, "disagree": 0}, "on_each_pair's_order": {"agree": 2, "disagree": 0, "too_close_to_tell": 1}, "mean_difference": 2.33, "mean_absolute_difference_as_percent_of_the_mean_size": 0.9, "mean_absolute_difference_in_changes_between_members_as_percent_of_their_mean_size": 4.8}, "HSE06 against r²SCAN": {"on_each_member's_sign": {"agree": 3, "disagree": 0}, "on_each_pair's_order": {"agree": 2, "disagree": 0, "too_close_to_tell": 1}, "mean_difference": 12.7, "mean_absolute_difference_as_percent_of_the_mean_size": 5.0, "mean_absolute_difference_in_changes_between_members_as_percent_of_their_mean_size": 2.4}}}, {"quantity": "the mean over a film of ⁶⁹Ga's isotropic coupling at the metal with the most spin at charge +1, in MHz", "methods_and_checks": ["Plane-wave PAW DFT in VASP 6.6.1, with the potentials In_d, Ga_d_GW, Zn, O and H, at 450 eV, in a periodic amorphous cell of about 72 metal atoms, made self-consistent at the one k-point (¼, ¼, ¼). Each run begins with a rough one in PBEsol, which in a charged cell gives a BRMIX warning, as it starts from neutral atoms. Every run is a single point at a structure that r²SCAN relaxed in our DFT code, in a cell that a learned potential had quenched. A defect's structure is a minimum from a search about one site. It needn't be the lowest there, nor its charge the stable one. The cell has one defect for about 100 O, and a uniform background cancels any charge. Its O are matched to the perfect film's by the least movement, which also names any vacant site, and a distance from the defect is from the nearest of that site and its H. r²SCAN and LAK are meta-GGAs, and HSE06 is a screened hybrid. A hyperfine coupling, as ESR or ENDOR sees it, is between the cell's one unpaired electron and a nucleus, with the atoms at rest, scalar relativity and no spin–orbit coupling. It has an isotropic (Fermi contact) part and a dipolar one, and its principal values include both. The core's polarisation is included for O, and left out for the metals. The nuclear g-factors are 5.586 for ¹H, −0.758 for ¹⁷O, 1.231 for ¹¹⁵In, 1.344 for ⁶⁹Ga and 0.350 for ⁶⁷Zn, from PySCF's table. An atom's spin is that within its own sphere, so the atoms' spins add up to less than one, and H's small sphere holds only about 37% of a neutral H atom's. The spread is the share of the atoms over which the spin lies, by the participation ratio of their spins' sizes. The pattern's standard deviation is that in field of all the ESR lines together, resolved splittings included, from the couplings of all the cell's In, Ga and H, taken as those isotopes, over all directions, at a g of 2 and in a much greater field. It isn't one line's width, and where one nucleus gives most of it, ESR may see separate lines. In, Ga and Zn count as bonded to O within 2.65, 2.35 and 2.5 Å, and to H within 2.45, 2.2 and 2.25, and H to O within 1.3. Such a form is almost never the stable one, and many sites have none. Of about 2,100, 99% lay over the mean of the two neighbouring charges in HSE06, and a neutral H atom by 1.7 to 3.2 eV. In eight small radicals in r²SCAN, each element's largest principal values were on average within 3% of those of PySCF with all electrons. In another, whose spin lies in a p orbital of O, r²SCAN's isotropic part there was 50% too large, and HSE06's 4%. At a Zn with spin in its d shell, the core's term that is left out can exceed the isotropic coupling. In six defects' cells in r²SCAN, four k-points moved the largest isotropic coupling by at most 3%, though in three the gap closed, so a larger cell, which wasn't tried, might not hold the electron so. LAK's and HSE06's values are at r²SCAN's structure, and would differ at their own. No second code has repeated a film. Against the largest principal values at ten nuclei, of interstitial Zn in ZnSe, H in CaF₂, muonium in MgO and the radicals ZnH, GaO and InO, HSE06's median miss was 5%, with eight within 30%, which passes our bars of 15% and three quarters. r²SCAN's was 5%, and LAK's 6%. But the only Ga and In among them, in GaO and InO, were 46 and 68% too small in HSE06, 30 and 44% in r²SCAN, and 10 and 12% in LAK. We found no measured coupling of a vacancy, or in a film. Sites with no such form, which can be most of them, give no value. Two sites that lead to one form count once, and a quantity is over those that have it in all its methods. The methods share their atoms, so they can agree on a difference that is only the sample's scatter."], "members": [{"member": "In:Ga:Zn = 1:1:4, cooled at 10 K/ps", "note": "Over 9 values, with a standard error of about 148. In 3, the form is shallow in r²SCAN, and may ionise in a larger cell.", "r²SCAN": 1619.0, "LAK": 1713.0, "HSE06": 1704.0}, {"member": "In:Ga:Zn = 0:1:2, cooled at 30 K/ps", "note": "Over 21 values, with a standard error of about 148. In 4, the form is shallow in r²SCAN, and may ionise in a larger cell. In 2, the form lies over another that a wider search found at its site.", "r²SCAN": 1699.0, "LAK": 1766.0, "HSE06": 1775.0}], "agreement": {"margin": 210.0, "all methods": {"on_each_member's_sign": {"agree": 2, "disagree": 0}, "on_each_pair's_order": {"agree": 0, "disagree": 0, "too_close_to_tell": 1}}, "LAK against r²SCAN": {"on_each_member's_sign": {"agree": 2, "disagree": 0}, "on_each_pair's_order": {"agree": 0, "disagree": 0, "too_close_to_tell": 1}, "mean_difference": 80.5, "mean_absolute_difference_as_percent_of_the_mean_size": 4.9, "mean_absolute_difference_in_changes_between_members_as_percent_of_their_mean_size": null}, "HSE06 against r²SCAN": {"on_each_member's_sign": {"agree": 2, "disagree": 0}, "on_each_pair's_order": {"agree": 0, "disagree": 0, "too_close_to_tell": 1}, "mean_difference": 80.5, "mean_absolute_difference_as_percent_of_the_mean_size": 4.9, "mean_absolute_difference_in_changes_between_members_as_percent_of_their_mean_size": null}}}]}